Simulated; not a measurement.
{"material": "amorphous Al₀.₇Ta₀.₃O₁.₅₄N₀.₁₇ on 4H-SiC", "family": "amorphous insulators on GaN and silicon carbide", "design": {"channel": "4H-SiC", "host": "Al", "guest": "Ta", "share": 0.3, "nitrogen": 0.1}, "what": "one periodic stack of amorphous Al₀.₇Ta₀.₃O₁.₅₄N₀.₁₇ and 4H-SiC(0001), with two interfaces", "formula": "Al28Ta12C120H24N8O72Si120", "method": "Quenched from the melt with the learned potential PET-MAD, and partly relaxed in r²SCAN with the channel's inner planes held. The barriers use this stack's line-up, HSE06 edges for the channel, and dielectric-dependent PBE0 edges for the vibrating glass. The channel is two mirrored halves, whose backs are capped with hydrogen and face each other across a gap.", "check_against_measurements": {"summary": "Barriers for holes were compared with 18 photoemission values from three groups, mostly of simple oxides on GaN. A change of insulator within one group's values was 0.63 eV off, against 1.03 eV for predicting no change, but among the metal oxides alone it was hardly better than predicting no change. Barriers for electrons failed the same check (1.6 eV off, no better than no change), and oxynitrides, the interface's own dipole and the other properties are unchecked.", "properties": {"barrier for holes": {"bar": "missed, with an error in a change of 0.63 eV, where 0.5 was allowed and predicting no change gives 1.03", "least_change_taken_as_resolved": "0.65 eV"}}, "failed": {"barrier for electrons": "an error in a change of 1.63 eV, against a bar of 0.50 and 1.60 for predicting no change"}}, "known_limit": "Against 12 measured cases on GaN and SiC, ten of this method's conduction edges were within about 0.8 eV, as often high as low. MgO's was about 3 eV too low, and that of an oxide of Al and Ti 1.5 eV too high. So a change in the barrier for electrons between insulators was no better than predicting none.", "caveats": ["By our own rule, a cell is partly crystallised if its cations' strongest Bragg peak is over half a perfect crystal's. Glassy ones have 0.15 to 0.4 of it, and some lie between.", "The hybrid's gaps of these glasses can miss those of real films by about 2 eV either way. Silica's is 9.9 eV against a measured 8.9 (Afanas'ev and Stesmans, 2000), and MgO's barriers on GaN are 2.3 eV for holes and 0.1 for electrons, against a measured 1.2 and 2.8 (Supardan and colleagues, 2019)."], "against_photoemission": "This very pair wasn't compared. In the check's Al₂O₃ on 4H-SiC, the insulator's conduction edge over the channel's valence edge is 0.82 eV below one group's measured value, and the barrier for holes is 0.71 eV above one group's measured value. Nitrogen moves the valence edge, and this design may miss by another amount.", "quench_ps": 14.1, "partly_crystallised": false, "strongest_bragg_peak_of_the_cations": 0.359, "barriers_ev": {"electrons": 0.256, "holes": 2.676}, "r2scan_gap_at_one_k_point_ev": 2.303, "largest_force_left_ev_angstrom": 0.115, "structure_from_learned_potential": {"lattice_angstrom": [[9.228, 5.328, 0.0], [-9.228, 5.328, 0.0], [0.0, 0.0, 45.495]], "sites_fractional": [["Si", 0.0045, 0.502, 0.6023], ["Si", 0.1625, 0.8357, 0.6017], ["Si", 0.0021, 0.0048, 0.6009], ["Si", 0.1653, 0.3341, 0.6019], ["Si", 0.3325, 0.6779, 0.6026], ["Si", 0.332, 0.1702, 0.6034], ["Si", 0.498, 0.5053, 0.6042], ["Si", 0.6679, 0.8388, 0.6019], ["Si", 0.5064, 0.0093, 0.6028], ["Si", 0.669, 0.3389, 0.6013], ["Si", 0.8323, 0.6725, 0.6029], ["Si", 0.8343, 0.1689, 0.6028], ["C", 0.166, 0.671, 0.5878], ["C", 0.3341, 0.0033, 0.5897], ["C", 0.1678, 0.1705, 0.5876], ["C", 0.3322, 0.5056, 0.5902], ["C", 0.5018, 0.8391, 0.5886], ["C", 0.4998, 0.3384, 0.5897], ["C", 0.6643, 0.6684, 0.5891], ["C", 0.834, 0.0034, 0.5882], ["C", 0.671, 0.1737, 0.588], ["C", 0.8369, 0.5066, 0.5894], ["C", 0.9975, 0.8363, 0.5878], ["C", 0.9998, 0.3339, 0.5881], ["Si", 0.1665, 0.6673, 0.5468], ["Si", 0.3336, 0.0006, 0.5476], ["Si", 0.1668, 0.1673, 0.5467], ["Si", 0.3333, 0.5011, 0.5476], ["Si", 0.5001, 0.8343, 0.5472], ["Si", 0.4996, 0.3343, 0.5476], ["Si", 0.666, 0.6665, 0.5473], ["Si", 0.8334, 0.0007, 0.5469], ["Si", 0.6676, 0.1679, 0.5469], ["Si", 0.8343, 0.5014, 0.5474], ["Si", 0.9993, 0.8334, 0.5467], ["Si", 0.9997, 0.333, 0.547], ["C", 0.1667, 0.5, 0.5333], ["C", 0.3333, 0.8333, 0.5333], ["C", 0.1667, 1.0, 0.5333], ["C", 0.3333, 0.3333, 0.5333], ["C", 0.5, 0.6667, 0.5333], ["C", 0.5, 0.1667, 0.5333], ["C", 0.6667, 0.5, 0.5333], ["C", 0.8333, 0.8333, 0.5333], ["C", 0.6667, 1.0, 0.5333], ["C", 0.8333, 0.3333, 0.5333], ["C", 0.0, 0.6667, 0.5333], ["C", 0.0, 0.1667, 0.5333], ["Si", 0.1667, 0.5, 0.4917], ["Si", 0.3333, 0.8333, 0.4917], ["Si", 0.1667, 1.0, 0.4917], ["Si", 0.3333, 0.3333, 0.4917], ["Si", 0.5, 0.6667, 0.4917], ["Si", 0.5, 0.1667, 0.4917], ["Si", 0.6667, 0.5, 0.4917], ["Si", 0.8333, 0.8333, 0.4917], ["Si", 0.6667, 1.0, 0.4917], ["Si", 0.8333, 0.3333, 0.4917], ["Si", 0.0, 0.6667, 0.4917], ["Si", 0.0, 0.1667, 0.4917], ["C", 0.1667, 0.6667, 0.4778], ["C", 0.3333, 0.0, 0.4778], ["C", 0.1667, 0.1667, 0.4778], ["C", 0.3333, 0.5, 0.4778], ["C", 0.5, 0.8333, 0.4778], ["C", 0.5, 0.3333, 0.4778], ["C", 0.6667, 0.6667, 0.4778], ["C", 0.8333, 0.0, 0.4778], ["C", 0.6667, 0.1667, 0.4778], ["C", 0.8333, 0.5, 0.4778], ["C", 0.0, 0.8333, 0.4778], ["C", 0.0, 0.3333, 0.4778], ["Si", 0.1667, 0.6667, 0.4363], ["Si", 0.3333, 0.0, 0.4363], ["Si", 0.1667, 0.1667, 0.4363], ["Si", 0.3333, 0.5, 0.4363], ["Si", 0.5, 0.8333, 0.4363], ["Si", 0.5, 0.3333, 0.4363], ["Si", 0.6667, 0.6667, 0.4363], ["Si", 0.8333, 0.0, 0.4363], ["Si", 0.6667, 0.1667, 0.4363], ["Si", 0.8333, 0.5, 0.4363], ["Si", 0.0, 0.8333, 0.4363], ["Si", 0.0, 0.3333, 0.4363], ["C", 1.0, 0.5, 0.4226], ["C", 0.1667, 0.8333, 0.4226], ["C", 0.0, 0.0, 0.4226], ["C", 0.1667, 0.3333, 0.4226], ["C", 0.3333, 0.6667, 0.4226], ["C", 0.3333, 0.1667, 0.4226], ["C", 0.5, 0.5, 0.4226], ["C", 0.6667, 0.8333, 0.4226], ["C", 0.5, 1.0, 0.4226], ["C", 0.6667, 0.3333, 0.4226], ["C", 0.8333, 0.6667, 0.4226], ["C", 0.8333, 0.1667, 0.4226], ["Si", 1.0, 0.5, 0.381], ["Si", 0.1667, 0.8333, 0.381], ["Si", 0.0, 0.0, 0.381], ["Si", 0.1667, 0.3333, 0.381], ["Si", 0.3333, 0.6667, 0.381], ["Si", 0.3333, 0.1667, 0.381], ["Si", 0.5, 0.5, 0.381], ["Si", 0.6667, 0.8333, 0.381], ["Si", 0.5, 1.0, 0.381], ["Si", 0.6667, 0.3333, 0.381], ["Si", 0.8333, 0.6667, 0.381], ["Si", 0.8333, 0.1667, 0.381], ["C", 0.1667, 0.6667, 0.3671], ["C", 0.3333, 0.0, 0.3671], ["C", 0.1667, 0.1667, 0.3671], ["C", 0.3333, 0.5, 0.3671], ["C", 0.5, 0.8333, 0.3671], ["C", 0.5, 0.3333, 0.3671], ["C", 0.6667, 0.6667, 0.3671], ["C", 0.8333, 0.0, 0.3671], ["C", 0.6667, 0.1667, 0.3671], ["C", 0.8333, 0.5, 0.3671], ["C", 0.0, 0.8333, 0.3671], ["C", 0.0, 0.3333, 0.3671], ["H", 0.1667, 0.6667, 0.3436], ["H", 0.3333, 0.0, 0.3436], ["H", 0.1667, 0.1667, 0.3436], ["H", 0.3333, 0.5, 0.3436], ["H", 0.5, 0.8333, 0.3436], ["H", 0.5, 0.3333, 0.3436], ["H", 0.6667, 0.6667, 0.3436], ["H", 0.8333, 0.0, 0.3436], ["H", 0.6667, 0.1667, 0.3436], ["H", 0.8333, 0.5, 0.3436], ["H", 0.0, 0.8333, 0.3436], ["H", 0.0, 0.3333, 0.3436], ["Si", 0.0019, 0.4993, 0.9999], ["Si", 0.1677, 0.8363, 0.0015], ["Si", 0.9959, 0.0017, 0.9992], ["Si", 0.1659, 0.3307, 0.9991], ["Si", 0.3326, 0.6724, 0.9989], ["Si", 0.3339, 0.1681, 0.0001], ["Si", 0.499, 0.5006, 0.0006], ["Si", 0.6595, 0.8322, 0.0024], ["Si", 0.4999, 0.0052, 0.0005], ["Si", 0.666, 0.3333, 0.9993], ["Si", 0.8328, 0.675, 0.9943], ["Si", 0.8339, 0.1708, 0.0003], ["C", 0.1658, 0.6675, 0.014], ["C", 0.3328, 0.0032, 0.0147], ["C", 0.1654, 0.1657, 0.0132], ["C", 0.3317, 0.502, 0.0131], ["C", 0.4957, 0.8359, 0.0144], ["C", 0.5007, 0.3349, 0.0138], ["C", 0.6667, 0.667, 0.0135], ["C", 0.83, 0.001, 0.0138], ["C", 0.6683, 0.1703, 0.0144], ["C", 0.8338, 0.505, 0.0107], ["C", 0.9979, 0.8356, 0.0123], ["C", 0.0017, 0.3337, 0.0144], ["Si", 0.1667, 0.6664, 0.0553], ["Si", 0.3332, 0.0008, 0.0557], ["Si", 0.1662, 0.1663, 0.055], ["Si", 0.3327, 0.5005, 0.0549], ["Si", 0.4987, 0.8334, 0.0556], ["Si", 0.5004, 0.3337, 0.0553], ["Si", 0.6673, 0.6662, 0.055], ["Si", 0.833, 0.0005, 0.0554], ["Si", 0.6673, 0.1675, 0.0554], ["Si", 0.8333, 0.5017, 0.054], ["Si", 0.9988, 0.8333, 0.0545], ["Si", 0.0005, 0.3335, 0.0554], ["C", 0.1667, 0.5, 0.0691], ["C", 0.3333, 0.8333, 0.0691], ["C", 0.1667, 1.0, 0.0691], ["C", 0.3333, 0.3333, 0.0691], ["C", 0.5, 0.6667, 0.0691], ["C", 0.5, 0.1667, 0.0691], ["C", 0.6667, 0.5, 0.0691], ["C", 0.8333, 0.8333, 0.0691], ["C", 0.6667, 1.0, 0.0691], ["C", 0.8333, 0.3333, 0.0691], ["C", 0.0, 0.6667, 0.0691], ["C", 0.0, 0.1667, 0.0691], ["Si", 0.1667, 0.5, 0.1107], ["Si", 0.3333, 0.8333, 0.1107], ["Si", 0.1667, 1.0, 0.1107], ["Si", 0.3333, 0.3333, 0.1107], ["Si", 0.5, 0.6667, 0.1107], ["Si", 0.5, 0.1667, 0.1107], ["Si", 0.6667, 0.5, 0.1107], ["Si", 0.8333, 0.8333, 0.1107], ["Si", 0.6667, 1.0, 0.1107], ["Si", 0.8333, 0.3333, 0.1107], ["Si", 0.0, 0.6667, 0.1107], ["Si", 0.0, 0.1667, 0.1107], ["C", 0.1667, 0.6667, 0.1246], ["C", 0.3333, 0.0, 0.1246], ["C", 0.1667, 0.1667, 0.1246], ["C", 0.3333, 0.5, 0.1246], ["C", 0.5, 0.8333, 0.1246], ["C", 0.5, 0.3333, 0.1246], ["C", 0.6667, 0.6667, 0.1246], ["C", 0.8333, 0.0, 0.1246], ["C", 0.6667, 0.1667, 0.1246], ["C", 0.8333, 0.5, 0.1246], ["C", 0.0, 0.8333, 0.1246], ["C", 0.0, 0.3333, 0.1246], ["Si", 0.1667, 0.6667, 0.166], ["Si", 0.3333, 0.0, 0.166], ["Si", 0.1667, 0.1667, 0.166], ["Si", 0.3333, 0.5, 0.166], ["Si", 0.5, 0.8333, 0.166], ["Si", 0.5, 0.3333, 0.166], ["Si", 0.6667, 0.6667, 0.166], ["Si", 0.8333, 0.0, 0.166], ["Si", 0.6667, 0.1667, 0.166], ["Si", 0.8333, 0.5, 0.166], ["Si", 0.0, 0.8333, 0.166], ["Si", 0.0, 0.3333, 0.166], ["C", 1.0, 0.5, 0.1798], ["C", 0.1667, 0.8333, 0.1798], ["C", 0.0, 0.0, 0.1798], ["C", 0.1667, 0.3333, 0.1798], ["C", 0.3333, 0.6667, 0.1798], ["C", 0.3333, 0.1667, 0.1798], ["C", 0.5, 0.5, 0.1798], ["C", 0.6667, 0.8333, 0.1798], ["C", 0.5, 1.0, 0.1798], ["C", 0.6667, 0.3333, 0.1798], ["C", 0.8333, 0.6667, 0.1798], ["C", 0.8333, 0.1667, 0.1798], ["Si", 1.0, 0.5, 0.2214], ["Si", 0.1667, 0.8333, 0.2214], ["Si", 0.0, 0.0, 0.2214], ["Si", 0.1667, 0.3333, 0.2214], ["Si", 0.3333, 0.6667, 0.2214], ["Si", 0.3333, 0.1667, 0.2214], ["Si", 0.5, 0.5, 0.2214], ["Si", 0.6667, 0.8333, 0.2214], ["Si", 0.5, 1.0, 0.2214], ["Si", 0.6667, 0.3333, 0.2214], ["Si", 0.8333, 0.6667, 0.2214], ["Si", 0.8333, 0.1667, 0.2214], ["C", 0.1667, 0.6667, 0.2352], ["C", 0.3333, 0.0, 0.2352], ["C", 0.1667, 0.1667, 0.2352], ["C", 0.3333, 0.5, 0.2352], ["C", 0.5, 0.8333, 0.2352], ["C", 0.5, 0.3333, 0.2352], ["C", 0.6667, 0.6667, 0.2352], ["C", 0.8333, 0.0, 0.2352], ["C", 0.6667, 0.1667, 0.2352], ["C", 0.8333, 0.5, 0.2352], ["C", 0.0, 0.8333, 0.2352], ["C", 0.0, 0.3333, 0.2352], ["H", 0.1667, 0.6667, 0.2588], ["H", 0.3333, 0.0, 0.2588], ["H", 0.1667, 0.1667, 0.2588], ["H", 0.3333, 0.5, 0.2588], ["H", 0.5, 0.8333, 0.2588], ["H", 0.5, 0.3333, 0.2588], ["H", 0.6667, 0.6667, 0.2588], ["H", 0.8333, 0.0, 0.2588], ["H", 0.6667, 0.1667, 0.2588], ["H", 0.8333, 0.5, 0.2588], ["H", 0.0, 0.8333, 0.2588], ["H", 0.0, 0.3333, 0.2588], ["O", 0.846, 0.1647, 0.6391], ["O", 0.2005, 0.5057, 0.6817], ["O", 0.0257, 0.0761, 0.7364], ["Al", 0.1732, 0.1593, 0.6602], ["O", 0.3507, 0.1847, 0.964], ["N", 0.9452, 0.4838, 0.8576], ["Ta", 0.7339, 0.3767, 0.6765], ["Al", 0.7926, 0.855, 0.9432], ["O", 0.9038, 0.383, 0.6858], ["Al", 0.0234, 0.3523, 0.6612], ["Ta", 0.3698, 0.0151, 0.7702], ["N", 0.8299, 0.703, 0.9567], ["Al", 0.8026, 0.3078, 0.9406], ["Al", 0.5365, 0.7946, 0.712], ["N", 0.3312, 0.6716, 0.96], ["O", 0.3532, 0.8396, 0.7855], ["O", 0.3788, 0.0556, 0.8637], ["Al", 0.4944, 0.6533, 0.9443], ["Ta", 0.9815, 0.4075, 0.7594], ["Al", 0.0823, 0.9495, 0.7225], ["N", 0.0809, 0.5942, 0.7391], ["O", 0.5266, 0.2172, 0.7664], ["O", 0.8955, 0.1158, 0.866], ["Al", 0.6022, 0.6656, 0.8339], ["O", 0.7071, 0.5815, 0.8295], ["Al", 0.1774, 0.4909, 0.9479], ["O", 0.9308, 0.2819, 0.9125], ["N", 0.8265, 0.1836, 0.7518], ["O", 0.6803, 0.8453, 0.6379], ["O", 0.3615, 0.5029, 0.919], ["O", 0.6151, 0.3403, 0.8656], ["Ta", 0.2407, 0.7843, 0.9311], ["O", 0.2702, 0.3044, 0.689], ["Al", 0.8101, 0.0066, 0.6659], ["O", 0.3689, 0.9816, 0.9184], ["O", 0.8261, 0.6886, 0.6394], ["O", 0.1695, 0.4301, 0.87], ["O", 0.1178, 0.3735, 0.7331], ["O", 0.9726, 0.0069, 0.9631], ["O", 0.9848, 0.176, 0.6819], ["O", 0.3793, 0.6341, 0.7474], ["O", 0.5388, 0.0343, 0.637], ["O", 0.1333, 0.8208, 0.6373], ["O", 0.633, 0.7469, 0.9168], ["O", 0.1549, 0.5617, 0.9142], ["Ta", 0.7776, 0.517, 0.86], ["Ta", 0.8403, 0.0141, 0.7575], ["Al", 0.2495, 0.0711, 0.8395], ["O", 0.3479, 0.7445, 0.7036], ["O", 0.3547, 0.7675, 0.8929], ["O", 0.1163, 0.0074, 0.6859], ["Ta", 0.1118, 0.2242, 0.8683], ["O", 0.4412, 0.2702, 0.9165], ["Al", 0.5305, 0.0332, 0.6747], ["O", 0.661, 0.3139, 0.963], ["O", 0.0211, 0.4907, 0.6374], ["O", 0.511, 0.6701, 0.8029], ["O", 0.6572, 0.171, 0.9173], ["O", 0.0659, 0.0311, 0.8452], ["O", 0.831, 0.8525, 0.6795], ["O", 0.5002, 0.5265, 0.6413], ["Al", 0.3629, 0.4877, 0.6722], ["Al", 0.4431, 0.2392, 0.8795], ["O", 0.1601, 0.3217, 0.6386], ["O", 0.3257, 0.7041, 0.6381], ["Al", 0.8838, 0.6438, 0.9242], ["O", 0.1828, 0.8346, 0.9659], ["O", 0.3055, 0.2458, 0.8577], ["O", 0.4869, 0.497, 0.9639], ["O", 0.9417, 0.7875, 0.7383], ["Al", 0.99, 0.8453, 0.6621], ["O", 0.5157, 0.0004, 0.7431], ["Ta", 0.0681, 0.4527, 0.8276], ["O", 0.4845, 0.6411, 0.8647], ["Ta", 0.3457, 0.6599, 0.7877], ["O", 0.6801, 0.8644, 0.7402], ["N", 0.1665, 0.3207, 0.9602], ["O", 0.639, 0.9579, 0.6874], ["Ta", 0.9321, 0.625, 0.7209], ["N", 0.0433, 0.722, 0.6872], ["O", 0.9192, 0.4183, 0.7984], ["Al", 0.8845, 0.9949, 0.8364], ["O", 0.6409, 0.8154, 0.9666], ["O", 0.4966, 0.0187, 0.9656], ["O", 0.7352, 0.8346, 0.8496], ["O", 0.8551, 0.4676, 0.9179], ["O", 0.6754, 0.3494, 0.6374], ["Al", 0.2287, 0.5688, 0.7215], ["O", 0.2902, 0.0506, 0.804], ["Al", 0.9884, 0.4558, 0.8957], ["Ta", 0.6512, 0.1996, 0.7388], ["O", 0.1244, 0.1919, 0.9079], ["O", 0.0655, 0.2756, 0.8267], ["O", 0.8488, 0.1895, 0.9641], ["O", 0.1625, 0.4743, 0.7846], ["O", 0.071, 0.7507, 0.914], ["Al", 0.6745, 0.6999, 0.6618], ["O", 0.2382, 0.9875, 0.742], ["O", 0.7448, 0.538, 0.6949], ["O", 0.3423, 0.9399, 0.6767], ["O", 0.8364, 0.0112, 0.9207], ["N", 0.602, 0.2042, 0.6972], ["Al", 0.3207, 0.5825, 0.8877], ["O", 0.8537, 0.9909, 0.7977], ["O", 0.6138, 0.9693, 0.8795], ["O", 0.0138, 0.0075, 0.6373], ["O", 0.3185, 0.177, 0.6385], ["O", 0.0146, 0.4857, 0.964], ["O", 0.2446, 0.6311, 0.8273], ["Al", 0.4432, 0.9562, 0.8852], ["Al", 0.1076, 0.2345, 0.7118], ["Al", 0.7725, 0.1079, 0.8989], ["O", 0.8042, 0.6471, 0.8893], ["Al", 0.346, 0.3354, 0.9409], ["O", 0.5249, 0.6456, 0.6888], ["Ta", 0.2283, 0.7473, 0.6701], ["Al", 0.9937, 0.1628, 0.94], ["O", 0.8054, 0.4159, 0.7418], ["Al", 0.495, 0.1516, 0.9411], ["Al", 0.6238, 0.8061, 0.8817]]}, "structure_after_r2scan": {"lattice_angstrom": [[9.228, 5.328, 0.0], [-9.228, 5.328, 0.0], [0.0, 0.0, 45.495]], "sites_fractional": [["Si", 0.0041, 0.4986, 0.6027], ["Si", 0.1616, 0.8312, 0.6021], ["Si", 0.0015, 0.001, 0.601], ["Si", 0.1656, 0.3308, 0.6018], ["Si", 0.332, 0.6735, 0.6023], ["Si", 0.3317, 0.1664, 0.6034], ["Si", 0.4978, 0.5022, 0.6038], ["Si", 0.6678, 0.8359, 0.6018], ["Si", 0.5061, 0.0055, 0.6029], ["Si", 0.6682, 0.3354, 0.6016], ["Si", 0.8317, 0.6682, 0.6029], ["Si", 0.8344, 0.1661, 0.6028], ["C", 0.1653, 0.6676, 0.5881], ["C", 0.3335, 0.9995, 0.59], ["C", 0.1673, 0.1671, 0.5877], ["C", 0.332, 0.5024, 0.59], ["C", 0.5015, 0.8359, 0.5887], ["C", 0.4996, 0.3353, 0.5898], ["C", 0.6644, 0.666, 0.5891], ["C", 0.8339, 0.0009, 0.5884], ["C", 0.6704, 0.1707, 0.5883], ["C", 0.8364, 0.503, 0.5897], ["C", 0.9974, 0.8331, 0.5881], ["C", 1.0, 0.3314, 0.5883], ["Si", 0.1663, 0.6667, 0.5469], ["Si", 0.3333, 0.9997, 0.5477], ["Si", 0.1666, 0.1666, 0.5468], ["Si", 0.3331, 0.5005, 0.5475], ["Si", 0.5001, 0.8338, 0.5472], ["Si", 0.4996, 0.3337, 0.5476], ["Si", 0.666, 0.6661, 0.5473], ["Si", 0.8334, 0.0004, 0.5469], ["Si", 0.6677, 0.1675, 0.547], ["Si", 0.8343, 0.5009, 0.5475], ["Si", 0.9993, 0.8329, 0.5468], ["Si", 0.9996, 0.3326, 0.547], ["C", 0.1667, 0.5, 0.5333], ["C", 0.3333, 0.8333, 0.5333], ["C", 0.1667, 1.0, 0.5333], ["C", 0.3333, 0.3333, 0.5333], ["C", 0.5, 0.6667, 0.5333], ["C", 0.5, 0.1667, 0.5333], ["C", 0.6667, 0.5, 0.5333], ["C", 0.8333, 0.8333, 0.5333], ["C", 0.6667, 1.0, 0.5333], ["C", 0.8333, 0.3333, 0.5333], ["C", 0.0, 0.6667, 0.5333], ["C", 0.0, 0.1667, 0.5333], ["Si", 0.1667, 0.5, 0.4917], ["Si", 0.3333, 0.8333, 0.4917], ["Si", 0.1667, 1.0, 0.4917], ["Si", 0.3333, 0.3333, 0.4917], ["Si", 0.5, 0.6667, 0.4917], ["Si", 0.5, 0.1667, 0.4917], ["Si", 0.6667, 0.5, 0.4917], ["Si", 0.8333, 0.8333, 0.4917], ["Si", 0.6667, 1.0, 0.4917], ["Si", 0.8333, 0.3333, 0.4917], ["Si", 0.0, 0.6667, 0.4917], ["Si", 0.0, 0.1667, 0.4917], ["C", 0.1667, 0.6667, 0.4778], ["C", 0.3333, 0.0, 0.4778], ["C", 0.1667, 0.1667, 0.4778], ["C", 0.3333, 0.5, 0.4778], ["C", 0.5, 0.8333, 0.4778], ["C", 0.5, 0.3333, 0.4778], ["C", 0.6667, 0.6667, 0.4778], ["C", 0.8333, 0.0, 0.4778], ["C", 0.6667, 0.1667, 0.4778], ["C", 0.8333, 0.5, 0.4778], ["C", 0.0, 0.8333, 0.4778], ["C", 0.0, 0.3333, 0.4778], ["Si", 0.1667, 0.6667, 0.4363], ["Si", 0.3333, 0.0, 0.4363], ["Si", 0.1667, 0.1667, 0.4363], ["Si", 0.3333, 0.5, 0.4363], ["Si", 0.5, 0.8333, 0.4363], ["Si", 0.5, 0.3333, 0.4363], ["Si", 0.6667, 0.6667, 0.4363], ["Si", 0.8333, 0.0, 0.4363], ["Si", 0.6667, 0.1667, 0.4363], ["Si", 0.8333, 0.5, 0.4363], ["Si", 0.0, 0.8333, 0.4363], ["Si", 0.0, 0.3333, 0.4363], ["C", 1.0, 0.5, 0.4226], ["C", 0.1667, 0.8333, 0.4226], ["C", 0.0, 0.0, 0.4226], ["C", 0.1667, 0.3333, 0.4226], ["C", 0.3333, 0.6667, 0.4226], ["C", 0.3333, 0.1667, 0.4226], ["C", 0.5, 0.5, 0.4226], ["C", 0.6667, 0.8333, 0.4226], ["C", 0.5, 1.0, 0.4226], ["C", 0.6667, 0.3333, 0.4226], ["C", 0.8333, 0.6667, 0.4226], ["C", 0.8333, 0.1667, 0.4226], ["Si", 1.0, 0.5, 0.381], ["Si", 0.1667, 0.8333, 0.381], ["Si", 0.0, 0.0, 0.381], ["Si", 0.1667, 0.3333, 0.381], ["Si", 0.3333, 0.6667, 0.381], ["Si", 0.3333, 0.1667, 0.381], ["Si", 0.5, 0.5, 0.381], ["Si", 0.6667, 0.8333, 0.381], ["Si", 0.5, 1.0, 0.381], ["Si", 0.6667, 0.3333, 0.381], ["Si", 0.8333, 0.6667, 0.381], ["Si", 0.8333, 0.1667, 0.381], ["C", 0.1667, 0.6667, 0.3671], ["C", 0.3333, 0.0, 0.3671], ["C", 0.1667, 0.1667, 0.3671], ["C", 0.3333, 0.5, 0.3671], ["C", 0.5, 0.8333, 0.3671], ["C", 0.5, 0.3333, 0.3671], ["C", 0.6667, 0.6667, 0.3671], ["C", 0.8333, 0.0, 0.3671], ["C", 0.6667, 0.1667, 0.3671], ["C", 0.8333, 0.5, 0.3671], ["C", 0.0, 0.8333, 0.3671], ["C", 0.0, 0.3333, 0.3671], ["H", 0.1667, 0.6667, 0.3436], ["H", 0.3333, 0.0, 0.3436], ["H", 0.1667, 0.1667, 0.3436], ["H", 0.3333, 0.5, 0.3436], ["H", 0.5, 0.8333, 0.3436], ["H", 0.5, 0.3333, 0.3436], ["H", 0.6667, 0.6667, 0.3436], ["H", 0.8333, 0.0, 0.3436], ["H", 0.6667, 0.1667, 0.3436], ["H", 0.8333, 0.5, 0.3436], ["H", 0.0, 0.8333, 0.3436], ["H", 0.0, 0.3333, 0.3436], ["Si", 0.0054, 0.4985, 0.9994], ["Si", 0.1681, 0.8326, 0.0016], ["Si", 0.9964, 0.9977, 0.9998], ["Si", 0.165, 0.3263, 0.9993], ["Si", 0.3336, 0.6687, 0.9992], ["Si", 0.3319, 0.1642, 0.0013], ["Si", 0.4993, 0.497, 0.0009], ["Si", 0.6611, 0.8294, 0.0021], ["Si", 0.499, 0.0003, 0.0009], ["Si", 0.6647, 0.3266, 0.9984], ["Si", 0.8334, 0.6693, 0.9947], ["Si", 0.8331, 0.1672, 0.0], ["C", 0.1672, 0.6656, 0.0143], ["C", 0.3325, 0.9999, 0.0149], ["C", 0.1645, 0.1626, 0.0138], ["C", 0.3316, 0.4981, 0.0132], ["C", 0.4974, 0.8328, 0.0143], ["C", 0.5013, 0.3315, 0.0136], ["C", 0.6672, 0.6639, 0.0135], ["C", 0.8304, 0.9985, 0.0137], ["C", 0.6677, 0.1661, 0.0142], ["C", 0.8336, 0.4993, 0.0098], ["C", 0.9984, 0.8317, 0.0124], ["C", 0.0009, 0.3307, 0.0139], ["Si", 0.167, 0.6662, 0.0554], ["Si", 0.333, 0.0001, 0.0558], ["Si", 0.166, 0.1657, 0.0553], ["Si", 0.3324, 0.4998, 0.055], ["Si", 0.4989, 0.8329, 0.0555], ["Si", 0.5009, 0.3332, 0.0553], ["Si", 0.6674, 0.6657, 0.055], ["Si", 0.8327, 0.0001, 0.0553], ["Si", 0.6673, 0.1668, 0.0553], ["Si", 0.8332, 0.5002, 0.0538], ["Si", 0.999, 0.8326, 0.0546], ["Si", 0.0004, 0.3329, 0.0552], ["C", 0.1667, 0.5, 0.0691], ["C", 0.3333, 0.8333, 0.0691], ["C", 0.1667, 1.0, 0.0691], ["C", 0.3333, 0.3333, 0.0691], ["C", 0.5, 0.6667, 0.0691], ["C", 0.5, 0.1667, 0.0691], ["C", 0.6667, 0.5, 0.0691], ["C", 0.8333, 0.8333, 0.0691], ["C", 0.6667, 1.0, 0.0691], ["C", 0.8333, 0.3333, 0.0691], ["C", 0.0, 0.6667, 0.0691], ["C", 0.0, 0.1667, 0.0691], ["Si", 0.1667, 0.5, 0.1107], ["Si", 0.3333, 0.8333, 0.1107], ["Si", 0.1667, 1.0, 0.1107], ["Si", 0.3333, 0.3333, 0.1107], ["Si", 0.5, 0.6667, 0.1107], ["Si", 0.5, 0.1667, 0.1107], ["Si", 0.6667, 0.5, 0.1107], ["Si", 0.8333, 0.8333, 0.1107], ["Si", 0.6667, 1.0, 0.1107], ["Si", 0.8333, 0.3333, 0.1107], ["Si", 0.0, 0.6667, 0.1107], ["Si", 0.0, 0.1667, 0.1107], ["C", 0.1667, 0.6667, 0.1246], ["C", 0.3333, 0.0, 0.1246], ["C", 0.1667, 0.1667, 0.1246], ["C", 0.3333, 0.5, 0.1246], ["C", 0.5, 0.8333, 0.1246], ["C", 0.5, 0.3333, 0.1246], ["C", 0.6667, 0.6667, 0.1246], ["C", 0.8333, 0.0, 0.1246], ["C", 0.6667, 0.1667, 0.1246], ["C", 0.8333, 0.5, 0.1246], ["C", 0.0, 0.8333, 0.1246], ["C", 0.0, 0.3333, 0.1246], ["Si", 0.1667, 0.6667, 0.166], ["Si", 0.3333, 0.0, 0.166], ["Si", 0.1667, 0.1667, 0.166], ["Si", 0.3333, 0.5, 0.166], ["Si", 0.5, 0.8333, 0.166], ["Si", 0.5, 0.3333, 0.166], ["Si", 0.6667, 0.6667, 0.166], ["Si", 0.8333, 0.0, 0.166], ["Si", 0.6667, 0.1667, 0.166], ["Si", 0.8333, 0.5, 0.166], ["Si", 0.0, 0.8333, 0.166], ["Si", 0.0, 0.3333, 0.166], ["C", 1.0, 0.5, 0.1798], ["C", 0.1667, 0.8333, 0.1798], ["C", 0.0, 0.0, 0.1798], ["C", 0.1667, 0.3333, 0.1798], ["C", 0.3333, 0.6667, 0.1798], ["C", 0.3333, 0.1667, 0.1798], ["C", 0.5, 0.5, 0.1798], ["C", 0.6667, 0.8333, 0.1798], ["C", 0.5, 1.0, 0.1798], ["C", 0.6667, 0.3333, 0.1798], ["C", 0.8333, 0.6667, 0.1798], ["C", 0.8333, 0.1667, 0.1798], ["Si", 1.0, 0.5, 0.2214], ["Si", 0.1667, 0.8333, 0.2214], ["Si", 0.0, 0.0, 0.2214], ["Si", 0.1667, 0.3333, 0.2214], ["Si", 0.3333, 0.6667, 0.2214], ["Si", 0.3333, 0.1667, 0.2214], ["Si", 0.5, 0.5, 0.2214], ["Si", 0.6667, 0.8333, 0.2214], ["Si", 0.5, 1.0, 0.2214], ["Si", 0.6667, 0.3333, 0.2214], ["Si", 0.8333, 0.6667, 0.2214], ["Si", 0.8333, 0.1667, 0.2214], ["C", 0.1667, 0.6667, 0.2352], ["C", 0.3333, 0.0, 0.2352], ["C", 0.1667, 0.1667, 0.2352], ["C", 0.3333, 0.5, 0.2352], ["C", 0.5, 0.8333, 0.2352], ["C", 0.5, 0.3333, 0.2352], ["C", 0.6667, 0.6667, 0.2352], ["C", 0.8333, 0.0, 0.2352], ["C", 0.6667, 0.1667, 0.2352], ["C", 0.8333, 0.5, 0.2352], ["C", 0.0, 0.8333, 0.2352], ["C", 0.0, 0.3333, 0.2352], ["H", 0.1667, 0.6667, 0.2588], ["H", 0.3333, 0.0, 0.2588], ["H", 0.1667, 0.1667, 0.2588], ["H", 0.3333, 0.5, 0.2588], ["H", 0.5, 0.8333, 0.2588], ["H", 0.5, 0.3333, 0.2588], ["H", 0.6667, 0.6667, 0.2588], ["H", 0.8333, 0.0, 0.2588], ["H", 0.6667, 0.1667, 0.2588], ["H", 0.8333, 0.5, 0.2588], ["H", 0.0, 0.8333, 0.2588], ["H", 0.0, 0.3333, 0.2588], ["O", 0.8498, 0.1629, 0.6395], ["O", 0.1988, 0.4957, 0.6818], ["O", 0.0329, 0.0616, 0.736], ["Al", 0.1714, 0.1488, 0.6601], ["O", 0.342, 0.1757, 0.9649], ["N", 0.953, 0.4669, 0.8581], ["Ta", 0.7337, 0.3605, 0.6768], ["Al", 0.7978, 0.8432, 0.9432], ["O", 0.9037, 0.3669, 0.6862], ["Al", 0.0195, 0.3386, 0.6604], ["Ta", 0.3737, 0.9932, 0.7704], ["N", 0.8316, 0.692, 0.9569], ["Al", 0.775, 0.2685, 0.9375], ["Al", 0.5337, 0.7812, 0.7134], ["N", 0.3357, 0.6661, 0.9602], ["O", 0.3671, 0.8223, 0.7856], ["O", 0.3967, 0.0434, 0.8662], ["Al", 0.4987, 0.6486, 0.9442], ["Ta", 0.9821, 0.388, 0.7599], ["Al", 0.0866, 0.9319, 0.7221], ["N", 0.0792, 0.5762, 0.7398], ["O", 0.5343, 0.191, 0.7668], ["O", 0.9103, 0.0935, 0.8646], ["Al", 0.6068, 0.6429, 0.8338], ["O", 0.7089, 0.5562, 0.8291], ["Al", 0.1834, 0.4859, 0.9478], ["O", 0.9212, 0.2598, 0.911], ["N", 0.8311, 0.1601, 0.7525], ["O", 0.6826, 0.8417, 0.638], ["O", 0.3655, 0.4953, 0.9196], ["O", 0.6258, 0.3242, 0.868], ["Ta", 0.2395, 0.7719, 0.9317], ["O", 0.2703, 0.2949, 0.6887], ["Al", 0.8116, 0.9968, 0.6659], ["O", 0.3568, 0.9708, 0.9198], ["O", 0.8241, 0.6812, 0.6396], ["O", 0.1835, 0.4172, 0.8695], ["O", 0.1199, 0.3588, 0.7332], ["O", 0.9749, 0.0009, 0.9638], ["O", 0.9865, 0.1634, 0.6818], ["O", 0.3832, 0.6204, 0.7464], ["O", 0.5401, 0.0262, 0.6373], ["O", 0.1289, 0.8101, 0.6378], ["O", 0.64, 0.733, 0.9169], ["O", 0.1585, 0.5471, 0.9129], ["Ta", 0.784, 0.4991, 0.86], ["Ta", 0.848, 0.9906, 0.7575], ["Al", 0.2652, 0.05, 0.8412], ["O", 0.344, 0.7311, 0.7039], ["O", 0.3782, 0.7664, 0.898], ["O", 0.118, 0.9954, 0.6857], ["Ta", 0.1274, 0.2122, 0.8674], ["O", 0.4397, 0.26, 0.9175], ["Al", 0.5282, 0.0171, 0.6748], ["O", 0.6498, 0.2939, 0.9617], ["O", 0.0201, 0.485, 0.6381], ["O", 0.5158, 0.6443, 0.8025], ["O", 0.6374, 0.1299, 0.9129], ["O", 0.0807, 0.0094, 0.8457], ["O", 0.8307, 0.842, 0.6797], ["O", 0.4994, 0.522, 0.641], ["Al", 0.3609, 0.4778, 0.6716], ["Al", 0.4522, 0.2234, 0.881], ["O", 0.1611, 0.3167, 0.6386], ["O", 0.3248, 0.6934, 0.6381], ["Al", 0.8797, 0.6222, 0.9251], ["O", 0.1836, 0.8282, 0.966], ["O", 0.3178, 0.2285, 0.8579], ["O", 0.4873, 0.4909, 0.9642], ["O", 0.9427, 0.7736, 0.7392], ["Al", 0.9893, 0.8351, 0.6619], ["O", 0.5181, 0.9762, 0.7416], ["Ta", 0.0794, 0.4384, 0.828], ["O", 0.4888, 0.6244, 0.8646], ["Ta", 0.3531, 0.6401, 0.7876], ["O", 0.6841, 0.8458, 0.7404], ["N", 0.1659, 0.3134, 0.9602], ["O", 0.6392, 0.9454, 0.6879], ["Ta", 0.9308, 0.6095, 0.7216], ["N", 0.0417, 0.7104, 0.6885], ["O", 0.9272, 0.4033, 0.7991], ["Al", 0.8986, 0.9674, 0.8363], ["O", 0.6459, 0.8112, 0.9662], ["O", 0.4928, 0.0102, 0.9659], ["O", 0.7452, 0.8098, 0.8494], ["O", 0.8482, 0.4428, 0.9188], ["O", 0.6739, 0.343, 0.6379], ["Al", 0.2278, 0.5545, 0.7217], ["O", 0.3023, 0.0271, 0.8055], ["Al", 0.9865, 0.4391, 0.8968], ["Ta", 0.656, 0.1749, 0.7385], ["O", 0.1295, 0.1867, 0.9078], ["O", 0.0799, 0.2626, 0.8268], ["O", 0.8446, 0.1823, 0.9633], ["O", 0.169, 0.4578, 0.7845], ["O", 0.0657, 0.7265, 0.9144], ["Al", 0.6718, 0.6941, 0.6612], ["O", 0.2388, 0.9662, 0.7428], ["O", 0.7443, 0.5171, 0.6971], ["O", 0.3396, 0.9231, 0.6765], ["O", 0.8455, 0.9979, 0.9202], ["N", 0.6025, 0.1878, 0.6974], ["Al", 0.3269, 0.5751, 0.8882], ["O", 0.8674, 0.9673, 0.7976], ["O", 0.6287, 0.9495, 0.8773], ["O", 0.0114, 0.0006, 0.6376], ["O", 0.317, 0.1698, 0.6385], ["O", 0.0337, 0.4967, 0.9641], ["O", 0.2546, 0.6168, 0.8273], ["Al", 0.4801, 0.9667, 0.8919], ["Al", 0.1088, 0.22, 0.7117], ["Al", 0.7889, 0.0859, 0.8949], ["O", 0.8055, 0.6266, 0.8894], ["Al", 0.3454, 0.3311, 0.9409], ["O", 0.5231, 0.6357, 0.6887], ["Ta", 0.2246, 0.7304, 0.6701], ["Al", 0.9964, 0.1532, 0.9398], ["O", 0.8074, 0.392, 0.7424], ["Al", 0.4676, 0.135, 0.9437], ["Al", 0.6314, 0.7854, 0.8812]]}, "definitions": "The barrier for holes is the channel's valence edge less the insulator's, and that for electrons is the insulator's conduction edge less the channel's. By our own rule, the glass's valence edge passes over one filled level for every 20 anions, which in oxides usually puts it 0.2 to 0.7 eV under the highest, and with nitrogen can put it further. Its conduction edge passes over up to as many empty levels that are spread over fewer than ten atoms.", "run_times": ["r²SCAN and HSE06 on the channel's crystal (8 atoms): 8 s on 16 vCPUs (Intel Xeon).", "melt, quench and vibrations of the glass with PET-MAD, 6 runs (117 atoms): 2,170 to 2,951 s each on 4 vCPUs (AMD EPYC).", "r²SCAN relaxation of the glass in the DFT code, 6 runs (117 atoms): 241 to 539 s each on 16 vCPUs (AMD EPYC, Intel Xeon).", "levels of the glass in the DFT code, once with HSE06 and twice with dielectric-dependent PBE0, 6 runs (117 atoms): 189 to 455 s each on 16 vCPUs (AMD EPYC).", "melt and quench of the insulator on the channel with PET-MAD, 10 runs (288 atoms): 1,236 to 1,869 s each on 16 vCPUs (AMD EPYC).", "r²SCAN relaxation of the stack in the DFT code, 10 runs (384 atoms): 249 to 500 s each on 16 vCPUs (AMD EPYC, Intel Xeon)."]}